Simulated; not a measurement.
{"formula": "La2CoSnO6", "space_group": "P2_1/c", "property": "altermagnetism and spin splitting", "method": {"name": "r²SCAN+U (U = 2.3 eV on Co)", "program": "dft", "known_error": "Its classing of a given order agreed with a second analysis for all 137 antiferromagnets in our tests, so it is as sure as the calculated order and structure."}, "notes": ["The values leave out spin–orbit coupling.", "The remaining notes are on the crystal's structure and ground state.", "In our tests on oxides, the gap in r²SCAN with a U missed measured ones by 0.5 eV on average, and was about as often too wide as too narrow.", "r²SCAN+U can choose the wrong magnetic order, or give one to a crystal that really has none."], "values": {"is_altermagnet": false, "largest_spin_moment_within_a_sphere_μB": 2.62, "best_other_order_less_best_altermagnet_meV_per_magnetic_atom": -1.0}, "structure": {"cell": {"a": 5.645, "b": 5.79, "c": 9.808, "beta": 124.94}, "sites": [["La", "4e", 0.2368, 0.0489, 0.7496], ["Co", "2a", 0, 0, 0], ["Sn", "2d", 0.5, 0, 0.5], ["O", "4e", 0.158, 0.2013, 0.4506], ["O", "4e", 0.2486, 0.7087, 0.4475], ["O", "4e", 0.3493, 0.0305, 0.2532]], "relaxed_in": "r²SCAN+U (U = 2.3 eV on Co)", "starting_structure": "a calculated one from the Alexandria database"}, "ground_state": {"method": "r²SCAN+U", "program": "dft", "energy_above_hull_meV_per_atom": 0, "magnetic_order": "antiferromagnetic"}, "notes_on_the_results": {"notes": ["In the calculated order, spins are opposed in all of the Co–Co pairs at 5.64 Å and in half at 5.70 Å. The real crystal's pattern can be another.", "It isn't an altermagnet, since a translation takes one spin's atoms to the other's, which makes the two spins' bands the same at every k-point. Of the orders that were searched, the best altermagnet lies 1 meV per Co higher. That compares the best order of each sort on the structure and k-points of the search's rougher runs, and so leaves out what each gains by relaxing. The two oppose about the same shares of the near pairs of spins, so a list of orders by those shares may show them as one."]}}